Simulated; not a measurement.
{"formula": "Be2Si2As3P", "space_group": "C2", "property": "electric field gradients and quadrupole couplings", "method": {"name": "r²SCAN", "program": "dft", "known_error": "In our tests on 74 crystals, 83 quadrupole couplings of various elements lay typically 10% from the measured ones, and within 25% four times in five, though small ones can be far off."}, "notes": ["The gradients are for atoms at rest. Vzz is the tensor's principal value of largest size. A coupling is the size of eQVzz/h, for the isotope's tabulated quadrupole moment Q (Stone, IAEA, INDC(NDS)-0833, 2021). A site's number counts its element's sites in the structure's order.", "The remaining notes are on the crystal's structure and ground state.", "The gap in r²SCAN is typically 20 to 30% too narrow, by our tests."], "values": {"sites": {"Be": {"Vzz_1e21_V_per_m2": -0.078, "asymmetry": 0.26, "isotope": "9Be", "quadrupole_coupling_size_MHz": 0.1, "highest_NQR_line_MHz": 0.051}, "Si": {"Vzz_1e21_V_per_m2": 0.22, "asymmetry": 0.41}, "As1": {"Vzz_1e21_V_per_m2": -17.3, "asymmetry": 0.69, "Vzz_axis": "at 34° to its shortest bond (to Be)", "isotope": "75As", "quadrupole_coupling_size_MHz": 130, "highest_NQR_line_MHz": 69.8}, "As2": {"Vzz_1e21_V_per_m2": -17.1, "asymmetry": 0.72, "Vzz_axis": "at 32° to its shortest bond (to Be)", "isotope": "75As", "quadrupole_coupling_size_MHz": 128, "highest_NQR_line_MHz": 69.5}, "P": {"Vzz_1e21_V_per_m2": -6.78, "asymmetry": 0.79}}}, "structure": {"cell": {"a": 11.766, "b": 5.283, "c": 5.275, "beta": 116.52}, "sites": [["Be", "4c", 0.1219, 0, 0.8638], ["Si", "4c", 0.1232, 0.5137, 0.379], ["As", "2a", 0, 0.242, 0], ["As", "4c", 0.25, 0.2576, 0.7682], ["P", "2b", 0, 0.7696, 0.5]], "relaxed_in": "r²SCAN", "starting_structure": "a calculated one from the Open Quantum Materials Database"}, "ground_state": {"method": "r²SCAN", "program": "dft", "energy_above_hull_meV_per_atom": 4, "magnetic_order": "none"}, "notes_on_the_results": {"notes": ["By Löwdin's projections, As1's p orbital along the axis of Vzz holds 1.34 electrons, and the two across it 1.11 each on average; As2's p orbital along the axis of Vzz holds 1.34 electrons, and the two across it 1.11 each on average. These counts move charge from anions to cations, so they compare only between sites with like neighbours, and to about 0.03 electron. They can explain a change of tens of percent in a gradient, but no smaller one."]}, "run_times": {"this_property": ["r²SCAN single point with electric field gradients (8 atoms, 245 k-points): 15 s on 4 vCPUs (Intel Xeon).", "r²SCAN single point (8 atoms, 245 k-points): 10 s on 4 vCPUs (AMD EPYC).", "Together these used 1.7 vCPU-minutes."]}}